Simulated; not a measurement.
{"formula": "K4InPu3O12", "space_group": "I4/mmm", "property": "relaxed structure and formation energy", "method": {"name": "r²SCAN", "program": "dft", "known_error": "On compounds of Pa to Cm in our tests, with or without rVV10, it missed over 50 measured formation enthalpies by 0.07 to 0.08 eV per atom and 147 volumes by 2.2% on average."}, "notes": ["A learned potential took the relaxation's first steps, and DFT finished it. No distortion of lower symmetry was looked for, except any that an order of spins or orbitals brings, so the crystal may be unstable against one.", "The values with spin–orbit coupling rest on a further run, with no atom moved and the spins started along c. All the others leave it out. With Pa to Cm we haven't tested the coupling's effect on the formation energy against measurement, and it can differ much between functionals and between programs.", "The hull is built from a list of measured and predicted phases of these elements, in the same method. Most of those were relaxed by a learned potential and then loosely by DFT, which in a few left the potential's cell as it was.", "In our tests the cohesive energies of Th to Cm missed by up to 1 eV per atom.", "The density takes Pu's mass number as 244.", "A label such as Pu1 counts that element's sites, in the structure's order.", "The formation energy is relative to bcc K, tetragonal In, distorted δ-Pu (not its usual form, antiferromagnetic in r²SCAN, unlike the real metal) and O₂ molecules.", "Our list of phases has no other structure of this formula, so none was compared.", "A partly filled 5f shell has several states in r²SCAN, and a calculation can end in one that is up to 0.1 eV per atom above the lowest, with another gap and another ranking of the magnetic orders. An order of the 5f electrons can distort a crystal far more here than it really does: in our tests it strained a cubic one by 3.5%.", "The moments on plutonium are the spins alone, without the orbital moment, which opposes the spin and is usually as large or larger. The real moments on plutonium, and their order, may be quite different, or they may vanish.", "Plutonium has no stable isotope, so this crystal is radioactive.", "Whether the band gap is direct is left open, since the calculated cell, of 40 atoms, is nearly 8 copies of a smaller one, whose bands it folds together. r²SCAN puts the filled 5f levels of plutonium too high and the empty ones too low, so the real gap may be much wider than r²SCAN's, as it was by 1.5 to 2 eV in our tests of three dioxides.", "Its band edges weren't searched for again with spin–orbit coupling, so its gap with that may be too wide. Its two gaps alone don't show whether spin–orbit coupling has inverted the bands.", "With spin–orbit coupling a gap in r²SCAN is usually too narrow, unless the bands are inverted, so it needn't be nearer the real one than the gap without.", "r²SCAN can choose the wrong magnetic order, or give one to a crystal that really has none."], "caution": "Some of these results are doubtful; see the notes after them.", "values": {"formation_energy_eV_per_atom": -2.482, "energy_above_hull_meV_per_atom": 43, "cohesive_energy_eV_per_atom": 4.96, "band_gap_eV": 0.56, "density_g_per_cm3": 6.6, "volume_Å3_per_atom": 15.04, "magnetic_order": "antiferromagnetic", "kind_of_order_is_decided_in_this_method": false, "net_moment_μB_per_formula_unit": 0.0, "formation_energy_with_spin_orbit_eV_per_atom": -2.545, "band_gap_with_spin_orbit_eV": 0.17, "dimensions_of_bonding": 3, "is_polar": false, "nearest_neighbours_Å": {"Pu–O": 1.98, "In–O": 2.18, "K–O": 2.98}, "neighbours": {"K": "12 O (2 at 2.98 and 10 at 2.99 Å) [KO₁₂ cuboctahedron]", "In": "6 O (2 at 2.18 and 4 at 2.21 Å) [InO₆ octahedron]", "Pu1": "6 O (4 at 1.98 and 2 at 2.04 Å) [PuO₆ octahedron]", "Pu2": "6 O (2 at 2.01, 2 at 2.11 and 2 at 2.24 Å) [PuO₆ octahedron, uneven bonds]", "O1": "2 Pu at 2.11 Å (180° apart) and 4 K at 2.98 Å", "O2 and O3": "1 Pu at 2.01 to 2.04 Å, 1 In at 2.18 to 2.21 Å and 4 K at 2.99 Å", "O4": "2 Pu at 1.98 and 2.24 Å (180° apart) and 4 K at 2.99 Å"}, "shortest_distances_of_other_pairs_Å": {"K–In": 3.66, "K–Pu": 3.66}, "lowest_mixture_of_other_formulas": [{"formula": "K2PuO4", "space_group": "I4/mmm", "share_of_atoms": 0.525, "formation_energy_eV_per_atom": -2.475, "structure_is_from": "the Materials Project"}, {"formula": "K2Pu2O7", "space_group": "P-1", "share_of_atoms": 0.275, "formation_energy_eV_per_atom": -2.639, "structure_is_by_analogy": true}, {"formula": "In2O3", "space_group": "Ia-3", "share_of_atoms": 0.125, "formation_energy_eV_per_atom": -1.851, "structure_is_from": "the Materials Project"}, {"formula": "PuO2", "space_group": "Fm-3m", "share_of_atoms": 0.075, "formation_energy_eV_per_atom": -3.581, "structure_is_from": "the Materials Project"}], "energy_above_that_mixture_meV_per_atom": 43}, "structure": {"cell": {"a": 8.442, "c": 8.443}, "sites": [["K", "8f", 0.25, 0.25, 0.25], ["In", "2a", 0, 0, 0], ["Pu", "2b", 0, 0, 0.5], ["Pu", "4c", 0, 0.5, 0], ["O", "4d", 0, 0.5, 0.25], ["O", "4e", 0, 0, 0.258], ["O", "8i", 0.2622, 0, 0], ["O", "8j", 0.2655, 0.5, 0]], "relaxed_in": "r²SCAN", "before_relaxation": {"source": "a calculated one from the Alexandria database", "space_group": "Im-3m", "cell": {"a": 8.501}, "sites": [["K", "8c", 0.25, 0.25, 0.25], ["In", "2a", 0, 0, 0], ["Pu", "6b", 0, 0.5, 0.5], ["O", "12d", 0.25, 0, 0.5], ["O", "12e", 0.2619, 0, 0]]}}, "notes_on_the_results": {"notes": ["The crystal's relaxation began in space group Im-3m with 20 atoms in the primitive cell, and didn't keep that symmetry.", "Through its 6 O, In shares corners with 6 Pu. Through its 6 O, each Pu shares corners with 2 In and 4 Pu (Pu–O–Pu 180°). That count leaves out K.", "The magnetic order is undecided, since the lowest states are too close to rank with confidence."]}, "run_times": {"relaxation_and_ground_state": ["The learned potential PET-OMat, first guess at the structure, which DFT may not use (20 atoms): 7 s on 4 vCPUs (Intel Xeon).", "r²SCAN single point, 10 runs (20 atoms): from 6 s (4×4×4 k-mesh, light settings) to 35 s (4×4×4 k-mesh, spin-polarised, light settings) on 4 vCPUs (AMD EPYC), summing to 3.3 min.", "r²SCAN single point, 17 runs (spin-polarised): from 9 s (40 atoms, 32 k-points, light settings) to 3.0 min (20 atoms, 4×4×4 k-mesh, light settings) on 16 vCPUs, summing to 17 min.", "r²SCAN relaxation, 6 runs (spin-polarised): from 19 s (20 atoms, 5×5×5 k-mesh, 4 steps) to 18 min (40 atoms, 96 k-points, 11 steps) on 16 vCPUs, summing to 25 min.", "r²SCAN single point with band energies, 3 runs (40 atoms, spin-polarised): from 42 s (32 k-points, bands at 10 k-points) to 4.2 min (96 k-points, bands at 63 k-points) on 16 vCPUs, summing to 6.1 min.", "r²SCAN+SOC single point with band energies (40 atoms, 32 k-points, bands at 10 k-points): 15 min on 16 vCPUs (Intel Xeon).", "Together these used 17 vCPU-hours."]}}